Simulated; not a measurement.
{"formula": "ZrFeIrAl", "space_group": "F-43m", "property": "spin–orbit splittings at the band edges", "method": {"name": "r²SCAN with spin–orbit coupling", "program": "dft", "known_error": "In our tests on 11 semiconductors with no atom heavier than tellurium, r²SCAN's split-off energies were typically 5% under the measured ones (in Carrier and Wei, arXiv:cond-mat/0403409), while its gaps are usually too narrow, and its spin splittings have had only one test against measurement (Sakano et al., arXiv:1205.3005)."}, "notes": ["The bands, and so the gap, were made self-consistent with spin–orbit coupling, with no atom moved.", "Coordinates of k are in the reciprocal axes of the conventional cell.", "The remaining notes are on the crystal's structure and ground state.", "r²SCAN puts the magnetic metals Cr, Fe and Co too low in energy beside many of their compounds, so one that has been made can seem unstable, most of all where that element is among its competing phases.", "In an intermetallic compound, boride, carbide or silicide of a transition metal, the gap in r²SCAN can be too wide as well as too narrow."], "structure": {"cell": {"a": 6.183}, "sites": [["Zr", "4a", 0, 0, 0], ["Fe", "4c", 0.25, 0.25, 0.25], ["Ir", "4d", 0.75, 0.75, 0.75], ["Al", "4b", 0.5, 0.5, 0.5]], "relaxed_in": "r²SCAN", "starting_structure": "a calculated one from the Open Quantum Materials Database"}, "values": {"r²SCAN_gap_without_the_coupling_eV": 0.57, "r²SCAN_gap_with_the_coupling_eV": 0.52, "valence_top_at": "near k = (0.01, 0.01, 0.01)", "conduction_bottom_at": "near k = (0.78, 0, 0)", "valence_split_off_energy_eV": 0.15, "valence_spin_splitting_meV": 15, "conduction_spin_splitting_meV": 0}, "ground_state": {"method": "r²SCAN", "program": "dft", "energy_above_hull_meV_per_atom": 122, "magnetic_order": "none"}, "notes_on_the_results": {"notes": ["Without the coupling, the valence edge at Γ is a threefold level. With it, the edge there is fourfold, counting spins, and a twofold level lies 148 meV lower, which is the split-off energy.", "Without the coupling, the conduction edge isn't a threefold level that lies clear of the other bands, so it gets no split-off energy.", "Spins at the valence edge: the band's two branches lie 15 meV apart. The edge lies 0.024 Å⁻¹ from Γ, where time reversal makes them meet, and 7.2 meV higher than the band there. At Γ the level is fourfold, or nearly, so no one linear coefficient describes it. In the directions that were tried, a step of 0.004 Å⁻¹ parts the two levels nearest the gap as an α of up to 0.21 eV Å would, which doesn't count.", "Spins at the conduction edge: the band's two branches lie within 1 meV of each other. The edge is a valley away from the k-points at which time reversal makes them meet, so it has no linear coefficient. Of such points the band comes nearest to the edge at X, 1.0 meV higher, near which its branches part by 2αk, with α of 0.28 eV Å across [1 0 0] and next to nothing along it."]}, "run_times": {"this_property": ["r²SCAN+SOC single point with band energies (4 atoms, 6×6×6 k-mesh, with a search for the band edges over many further k-points): 11 s on 4 vCPUs (AMD EPYC)."]}}